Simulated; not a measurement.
{"formula": "HfIrPtZn", "space_group": "I-4m2", "property": "electric field gradients and quadrupole couplings", "method": {"name": "r²SCAN", "program": "dft", "known_error": "These runs use's own PAW data, which differ from the ground state's."}, "notes": ["The gradients are for atoms at rest. Vzz is the tensor's principal value of largest size. A coupling is the size of eQVzz/h, for the isotope's tabulated quadrupole moment Q (Stone, IAEA, INDC(NDS)-0833, 2021).", "Spin–orbit coupling is left out, which can move the gradients at and beside Hf, Ir and Pt. In our tests it moved some heavy elements' by next to nothing, and Bi's in Bi₂Se₃ by over half.", "We haven't compared a gradient at Pt with measurement, so the known error doesn't cover it."], "caution": "Some of these results are doubtful; see the notes after them.", "structure": {"cell": {"a": 4.139, "c": 7.317}, "sites": [["Hf", "2a", 0, 0, 0], ["Ir", "2c", 0, 0.5, 0.25], ["Pt", "2d", 0, 0.5, 0.75], ["Zn", "2b", 0, 0, 0.5]], "relaxed_in": "r²SCAN", "starting_structure": "a calculated one from the Alexandria database"}, "values": {"sites": {"Hf": {"Vzz_1e21_V_per_m2": -7.13, "asymmetry": 0.0, "isotope": "177Hf", "quadrupole_coupling_size_MHz": 581, "highest_NQR_line_MHz": 125}, "Ir": {"Vzz_1e21_V_per_m2": 8.04, "asymmetry": 0.0, "Vzz_axis": "along c", "isotope": "191Ir", "quadrupole_coupling_size_MHz": 159, "highest_NQR_line_MHz": 79.3}, "Pt": {"Vzz_1e21_V_per_m2": 13.2, "asymmetry": 0.0}, "Zn": {"Vzz_1e21_V_per_m2": -0.72, "asymmetry": 0.0, "isotope": "67Zn", "quadrupole_coupling_size_MHz": 2.13, "highest_NQR_line_MHz": 0.638}}}, "ground_state": {"method": "r²SCAN", "program": "dft", "energy_above_hull_meV_per_atom": 0, "magnetic_order": "none"}, "notes_on_the_results": {"notes": ["By Löwdin's projections in the DFT code, Ir's d orbitals hold 8.19 electrons, and dxy + dx²−y² − (dxz + dyz)/2 − dz² is −0.06, with z along the axis of Vzz. These counts move charge from anions to cations, so they compare only between sites with like neighbours, and to about 0.03 electron. A positive imbalance makes Vzz more positive, but uneven p orbitals, which aren't counted, often outweigh it.", "The gradient at Pt is what is left of large parts that cancel.", "The gradient at Ir is less sure than the known error says.", "At Hf, Pt and Zn, a coarser mesh of k-points may change the gradient by up to a quarter, or by 0.04 × 10²¹ V/m² where it is small."]}, "run_times": {"this_property": ["r²SCAN single point with electric field gradients (4 atoms, 16,000 k-points): 96 s on 4 vCPUs (Intel Xeon).", "r²SCAN single point with electric field gradients on a coarser k-mesh as a check (4 atoms, 6,400 k-points): 49 s on 4 vCPUs (Intel Xeon).", "r²SCAN single point (4 atoms, 3,456 k-points): 40 s on 4 vCPUs (AMD EPYC).", "Together these used 12 vCPU-minutes."]}}